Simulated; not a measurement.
{"formula": "Cs2Li4BiAs", "space_group": "Pmm2", "property": "orbital make-up of the electronic states", "method": {"name": "r²SCAN+rVV10, with Löwdin's projections of the states", "program": "our DFT code", "known_error": "In our tests on 61 crystals, our DFT code and VASP agreed within 0.05 eV on a centre and 1 point on a share nine times in ten, but another choice of orbitals often changes a share by 10 to 60% of itself, and typically moves a centre by 0.1 eV, or by 0.3 for an early metal's d and 0.7 for a metal's p."}, "notes": ["Our DFT code projects the states on free atoms' orbitals, made orthogonal by Löwdin's method, and our own script averages over energy, so counts and shares are approximate.", "A shell's centre is the mean energy of the middle 80% of its filled states, over all its element's atoms, and its marks are the means around their 10% and 90% points. Its count includes its share of the bonds, so a formally empty shell has one too.", "Energies are from the valence-band top, and states are counted down to −17 eV. A shell may have gaps between its marks, so its centre is a mean and needn't be a level. Weight in a distant band can pull a mark far out, and the centre too.", "The shares of the highest filled and the lowest empty state are means over any states that are degenerate with them. Those within 0.3 eV can differ, since a flatter band nearby can outweigh that state.", "The empty d shell of Cs isn't projected on, so the other atoms' shares take in part of that weight.", "These states are calculated without spin–orbit coupling, which would split Bi 6p and Cs 5p, and could mix or swap the make-up of the band edges.", "The remaining notes are on the crystal's structure and ground state.", "The ground state's two gaps alone don't show whether spin–orbit coupling has inverted the bands.", "Without spin–orbit coupling, the gap in r²SCAN+rVV10 of a compound of Pb, Bi or Po can be far wider than the real one, as it is in PbTe and Bi₂Te₃.", "With spin–orbit coupling a gap in r²SCAN+rVV10 is usually too narrow, unless the bands are inverted, so it needn't be nearer the real one than the gap without."], "caution": "Some of these results are doubtful; see the notes after them.", "values": {"filled_shells": {"Cs 5p": {"electrons_per_atom": 6.0, "centre_eV": -10.01, "lower_mark_eV": -10.4, "upper_mark_eV": -9.6}, "Bi 6s": {"electrons_per_atom": 1.7, "centre_eV": -9.82, "lower_mark_eV": -10.5, "upper_mark_eV": -9.3}, "Bi 6p": {"electrons_per_atom": 4.9, "centre_eV": -1.25, "lower_mark_eV": -2.2, "upper_mark_eV": -0.6}, "As 4s": {"electrons_per_atom": 1.7, "centre_eV": -9.5, "lower_mark_eV": -10.2, "upper_mark_eV": -9.2}, "As 4p": {"electrons_per_atom": 4.9, "centre_eV": -1.47, "lower_mark_eV": -2.3, "upper_mark_eV": -0.8}}, "shares_within_0.3_eV_of_the_valence_band_top_percent": {"Bi 6p": 75, "As 4p": 18, "the rest": 6}, "shares_within_0.3_eV_of_the_conduction_band_bottom_percent": {"As 4s": 8, "Bi 6s": 8, "Bi 6p": 4, "As 4p": 4, "the rest": 76}, "shares_of_the_highest_filled_state_percent": {"Bi 6p": 77, "As 4p": 19, "the rest": 4}, "shares_of_the_lowest_empty_state_percent": {"As 4s": 10, "Bi 6s": 10, "As 4p": 1, "Bi 6p": 1, "the rest": 78}}, "structure": {"cell": {"a": 4.672, "b": 7.29, "c": 6.96}, "sites": [["Cs", "1a", 0, 0, 0], ["Cs", "1d", 0.5, 0.5, 0.194], ["Li", "2g", 0, 0.175, 0.5015], ["Li", "2h", 0.5, 0.2971, 0.6595], ["Bi", "1b", 0, 0.5, 0.7318], ["As", "1c", 0.5, 0, 0.4549]], "relaxed_in": "r²SCAN+rVV10", "starting_structure": "a calculated one from the Open Quantum Materials Database"}, "ground_state": {"method": "r²SCAN+rVV10", "program": "our DFT code", "energy_above_hull_meV_per_atom": 39, "magnetic_order": "none"}, "notes_on_the_results": {"notes": ["The highest energy at which Cs 5p holds most of the states is −9.70 eV, with no empty range between that and the next filled states.", "The rest of the states lies in shells that aren't named, such as most elements' outer s, or in no orbital, as between the atoms. At the conduction-band bottom it is so large that the named shells are a poor description. Most metals' empty p shells aren't projected on, so their neighbours' counts and shares take in part of that weight."]}, "run_times": {"this_property": ["Our DFT code, r²SCAN+rVV10 single point with density of states (8 atoms, 120 k-points, 768-point k-mesh for the density of states): 40 s on 16 vCPUs (Intel Xeon)."]}}